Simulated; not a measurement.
{"formula": "YSc2As3", "space_group": "P-3m1", "property": "relaxed structure and formation energy", "method": {"name": "r²SCAN", "program": "dft", "known_error": "On compounds other than oxides and halides in our tests, it missed measured formation enthalpies by 0.06 eV per atom and volumes by 1.6% on average. Its competing phases and elements may have used any of our builds. Put on one zero, their energies agreed within 0.13 meV per atom in nine of ten, but about one magnetic run in fifty ended in another state."}, "notes": ["A learned potential took the relaxation's first steps, and DFT finished it. No distortion of lower symmetry was looked for, except any that an order of spins or orbitals brings, so the crystal may be unstable against one.", "The hull is built from a list of measured and predicted phases of these elements, in the same method. Most of those were relaxed by a learned potential and then loosely by DFT, which in a few left the potential's cell as it was.", "In our tests the cohesive energies of 22 transition metals missed by 0.4 eV per atom on average, and a compound carries its elements' errors in proportion.", "The states at the Fermi level are averaged over about 0.1 eV.", "A label such as As1 counts that element's sites, in the structure's order.", "Our list of phases has no other structure of this formula, so none was compared."], "structure": {"cell": {"a": 3.958, "c": 9.682}, "sites": [["Y", "1a", 0, 0, 0], ["Sc", "2d", "1/3", "2/3", 0.3393], ["As", "1b", 0, 0, 0.5], ["As", "2d", "1/3", "2/3", 0.82]], "relaxed_in": "r²SCAN", "before_relaxation": {"source": "a calculated one from the Open Quantum Materials Database", "space_group": "P-3m1", "cell": {"a": 3.953, "c": 9.659}, "sites": [["Y", "1a", 0, 0, 0], ["Sc", "2d", "1/3", "2/3", 0.3394], ["As", "1b", 0, 0, 0.5], ["As", "2d", "1/3", "2/3", 0.8198]]}}, "values": {"formation_energy_eV_per_atom": -1.651, "energy_above_hull_meV_per_atom": 16, "cohesive_energy_eV_per_atom": 5.12, "band_gap_eV": 0.0, "states_at_fermi_level_per_eV_per_atom": 0.1, "unenhanced_sommerfeld_coefficient_mJ_per_K2_per_mol_of_atoms": 0.23, "density_g_per_cm3": 5.1, "volume_Å3_per_atom": 21.89, "magnetic_order": "none", "dimensions_of_bonding": 3, "is_polar": false, "nearest_neighbours_Å": {"Sc–As": 2.76, "Y–As": 2.87}, "neighbours": {"Y": "6 As at 2.87 Å [YAs₆ octahedron]", "Sc": "6 As at 2.76 Å [ScAs₆ octahedron]", "As1": "6 Sc at 2.76 Å", "As2": "3 Sc at 2.76 Å and 3 Y at 2.87 Å"}, "shortest_distances_of_other_pairs_Å": {"Sc–Sc": 3.86, "Y–Y": 3.96}, "lowest_mixture_of_other_formulas": [{"formula": "ScAs", "space_group": "Fm-3m", "share_of_atoms": 0.667, "formation_energy_eV_per_atom": -1.593, "structure_is_from": "the Materials Project"}, {"formula": "YAs", "space_group": "Fm-3m", "share_of_atoms": 0.333, "formation_energy_eV_per_atom": -1.816, "structure_is_from": "the Materials Project"}], "energy_above_that_mixture_meV_per_atom": 16}, "notes_on_the_results": {"notes": ["Through its 6 As, Y shares edges with 6 Y and 6 Sc, and corners with 6 Sc. Through its 6 As, Sc shares edges with 3 Y and 9 Sc, and corners with 3 Y and 3 Sc (Sc–As–Sc 180°).", "The formation energy is relative to hcp Y (ferromagnetic in r²SCAN, unlike the real metal; the moments lower that metal by about 40 meV per Y atom), hcp Sc (ferromagnetic in r²SCAN, unlike the real metal; the moments lower that metal by about 40 meV per Sc atom) and black As (not its usual form).", "No lower state came from starting with parallel spins.", "Its electrons could fill whole bands, but these overlap the next by at least 0.98 eV."]}, "run_times": {"relaxation_and_ground_state": ["The learned potential PET-MAD, first guess at the structure, which DFT may not use (6 atoms): 12 s on 4 vCPUs (Intel Xeon).", "r²SCAN single point, 5 runs (6 atoms): from 6 s (243 k-points, light settings) to 12 s (845 k-points) on 4 vCPUs (AMD EPYC), summing to 43 s.", "r²SCAN relaxation (6 atoms, 400 k-points, 4 steps): 18 s on 4 vCPUs (AMD EPYC).", "r²SCAN single point with band energies (6 atoms, 400 k-points, bands at 235 k-points): 18 s on 4 vCPUs (AMD EPYC).", "Together these used 6.1 vCPU-minutes."]}}